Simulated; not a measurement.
{"formula": "Ba2NiRhSn4", "space_group": "Amm2", "property": "Mössbauer parameters", "of": {"nucleus": "119Sn"}, "method": {"name": "r²SCAN", "program": "dft", "known_error": "In our tests its isomer shifts missed 27 measured ones by 0.12 mm/s on average, and its splittings were typically a quarter off, and too large for tin(II)."}, "notes": ["The parameters are for atoms at rest. Velocities are for the γ ray of 23.87 keV. The splitting has the sign of eQVzz, for the excited level's tabulated quadrupole moment Q of −132 mb (Stone, IAEA, INDC(NDS)-0833, 2021). A site's number counts its element's sites in the structure's order.", "The isomer shift is against CaSnO₃ or SnO₂, from the density at the nucleus by a straight line that is fitted to the measured shifts of 27 sites. How well it ranks similar crystals hasn't been tested.", "Spin–orbit coupling is left out, which can move the gradients at and beside Sn. In our tests it moved some heavy elements' by next to nothing, and Bi's in Bi₂Se₃ by over half."], "structure": {"cell": {"a": 7.61, "b": 4.336, "c": 12.818}, "sites": [["Ba", "2a", 0, 0, 0], ["Ba", "2b", 0.5, 0, 0.1013], ["Ni", "2a", 0, 0, 0.2705], ["Rh", "2b", 0.5, 0, 0.8313], ["Sn", "4c", 0.1933, 0, 0.719], ["Sn", "4c", 0.2988, 0, 0.3801]], "relaxed_in": "r²SCAN", "starting_structure": "a calculated one from the Open Quantum Materials Database"}, "values": {"sites": {"Sn1": {"isomer_shift_mm_per_s": 1.98, "quadrupole_splitting_mm_per_s": -0.44, "Vzz_1e21_V_per_m2": 5.14, "asymmetry": 0.45, "Vzz_axis": "at 82° to its shortest bond (to Ni)"}, "Sn2": {"isomer_shift_mm_per_s": 1.96, "quadrupole_splitting_mm_per_s": -0.83, "Vzz_1e21_V_per_m2": 10.0, "asymmetry": 0.12, "Vzz_axis": "at 40° to its shortest bond (to Ni)"}}, "mean_isomer_shift_mm_per_s": 1.97}, "ground_state": {"method": "r²SCAN", "program": "dft", "energy_above_hull_meV_per_atom": 16, "magnetic_order": "none"}, "notes_on_the_results": {"notes": ["By Löwdin's projections, Sn1's valence shell holds 1.40 s and 2.77 p electrons, of which the p orbital along the axis of Vzz holds 0.89 electrons, and the two across it 0.94 each on average; Sn2's valence shell holds 1.39 s and 2.70 p electrons, of which the p orbital along the axis of Vzz holds 0.86 electrons, and the two across it 0.92 each on average. These counts move charge from anions to cations, so they compare only between sites with like neighbours, and to about 0.03 electron. In our tests an imbalance of under 0.2 electron followed the gradient poorly. In a few test crystals an s electron was worth about +3.6 mm/s of shift, and a p electron −0.4."]}, "run_times": {"this_property": ["r²SCAN single point with electric field gradients, 2 runs (8 atoms): 25 s (900 k-points) and 49 s (1,920 k-points) on 16 vCPUs (AMD EPYC).", "r²SCAN single point (8 atoms, 432 k-points): 66 s on 4 vCPUs (AMD EPYC).", "Together these used 24 vCPU-minutes."]}}